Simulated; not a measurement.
{"formula": "Ba4CeIr3O12", "space_group": "C2/m", "property": "relaxed structure and formation energy", "method": {"name": "r²SCAN", "program": "our DFT code", "known_error": "On oxides and halides in our tests, it missed measured formation enthalpies by 0.07 eV per atom and volumes by 1% on average. Its competing phases and elements may have used any of our builds. Put on one zero, their energies agreed within 0.13 meV per atom in nine of ten, but about one magnetic run in fifty ended in another state."}, "notes": ["The values with spin–orbit coupling rest on a further run, with no atom moved and the spins started along c. All the others leave it out. In our tests on six compounds, our DFT code and VASP differed by 0.01 eV per atom on average in the coupling's effect on the formation energy.", "The hull is built from a list of measured and predicted phases of these elements, in the same method. Most of those were relaxed by a learned potential and then loosely by DFT, which in a few left the potential's cell as it was.", "In our tests the cohesive energies of 22 transition metals missed by 0.4 eV per atom on average, and a compound carries its elements' errors in proportion.", "The states at the Fermi level are averaged over about 0.1 eV.", "A label such as Ba1 counts that element's sites, in the structure's order.", "The formation energy is relative to bcc Ba, fcc Ce, fcc Ir and O₂ molecules.", "Our list of phases has no other structure of this formula, so none was compared.", "r²SCAN leaves the 4f electron of trivalent Ce at the Fermi level, which can make an insulator a metal. A partly filled 4f shell has several states in r²SCAN, and a calculation can end in one that is up to 0.1 eV per atom above the lowest.", "Without a U, r²SCAN can turn an insulating oxide or halide with moments into a metal.", "r²SCAN can give a metal moments that are too large, or that the real one lacks, and can choose the wrong order."], "caution": "Some of these results are doubtful; see the notes after them.", "structure": {"cell": {"a": 10.218, "b": 5.902, "c": 10.482, "beta": 110.51}, "sites": [["Ba", "4i", 0.1305, 0, 0.3926], ["Ba", "4i", 0.279, 0, 0.8493], ["Ce", "2a", 0, 0, 0], ["Ir", "2d", 0, 0.5, 0.5], ["Ir", "4i", 0.422, 0, 0.2447], ["O", "4i", 0.2279, 0, 0.1164], ["O", "4i", 0.378, 0, 0.6163], ["O", "8j", 0.0295, 0.262, 0.8624], ["O", "8j", 0.1199, 0.264, 0.6298]], "relaxed_in": "r²SCAN", "before_relaxation": {"source": "a guess, made by putting other elements into another crystal's structure, and relaxing or resizing it with learned potentials", "space_group": "C2/m", "cell": {"a": 10.25, "b": 5.908, "c": 10.565, "beta": 111.71}, "sites": [["Ba", "4i", 0.1295, 0, 0.3926], ["Ba", "4i", 0.2772, 0, 0.8507], ["Ce", "2a", 0, 0, 0], ["Ir", "2d", 0, 0.5, 0.5], ["Ir", "4i", 0.4255, 0, 0.2443], ["O", "4i", 0.2303, 0, 0.1104], ["O", "4i", 0.3741, 0, 0.6107], ["O", "8j", 0.0227, 0.2609, 0.8599], ["O", "8j", 0.1193, 0.2629, 0.6332]]}}, "values": {"formation_energy_eV_per_atom": -2.269, "energy_above_hull_meV_per_atom": 0, "cohesive_energy_eV_per_atom": 5.65, "band_gap_eV": 0.0, "states_at_fermi_level_per_eV_per_atom": 0.33, "unenhanced_sommerfeld_coefficient_mJ_per_K2_per_mol_of_atoms": 0.77, "density_g_per_cm3": 8.18, "volume_Å3_per_atom": 14.8, "magnetic_order": "ferromagnetic", "kind_of_order_is_decided_in_this_method": false, "net_moment_μB_per_formula_unit": 0.81, "formation_energy_with_spin_orbit_eV_per_atom": -2.283, "band_gap_with_spin_orbit_eV": 0.0, "states_at_fermi_level_with_spin_orbit_per_eV_per_atom": 0.41, "dimensions_of_bonding": 3, "is_polar": false, "nearest_neighbours_Å": {"Ir–O": 1.97, "Ce–O": 2.21, "Ba–O": 2.78}, "neighbours": {"Ba1 and Ba2": "12 O at 2.78 to 3.38 Å", "Ce": "6 O (4 at 2.21 and 2 at 2.22 Å) [CeO₆ octahedron]", "Ir1": "6 O at 2.03 Å and 2 Ir at 2.51 Å [IrO₆ octahedron, angles 87 to 93°]", "Ir2": "6 O (3 at 1.97, 1 at 2.05 and 2 at 2.06 Å) and 1 Ir at 2.51 Å [IrO₆ octahedron, angles 85 to 93°]", "O1 and O3": "1 Ir at 1.97 Å, 1 Ce at 2.21 to 2.22 Å and 4 Ba at 2.88 to 3.38 Å", "O2 and O4": "2 Ir at 2.03 to 2.06 Å (76° apart) and 4 Ba at 2.78 to 2.99 Å"}, "shortest_distances_of_other_pairs_Å": {"Ba–Ir": 3.52, "Ba–Ce": 3.71, "Ba–Ba": 3.99}, "lowest_mixture_of_other_formulas": [{"formula": "Ba3CeIr2O9", "space_group": "P6_3/mmc", "share_of_atoms": 0.75, "formation_energy_eV_per_atom": -2.41, "structure_is_from": "Alexandria"}, {"formula": "BaIrO3", "space_group": "Pnma", "share_of_atoms": 0.25, "formation_energy_eV_per_atom": -1.826, "structure_is_from": "our own calculations"}], "energy_above_that_mixture_meV_per_atom": -5}, "notes_on_the_results": {"notes": ["DFT reaches this structure both by itself and after a learned potential has taken the relaxation's first steps. No distortion of lower symmetry was looked for, except any that an order of spins or orbitals brings, so the crystal may be unstable against one.", "Through its 12 O, Ba1 shares faces with 7 Ba, 1 Ce and 6 Ir, and corners with 9 Ba and 3 Ir. Through its 12 O, Ba2 shares faces with 7 Ba, 3 Ce and 4 Ir, and corners with 9 Ba and 3 Ir. Through its 6 O, Ce shares faces with 8 Ba, and corners with 6 Ir. Through its 6 O, Ir1 shares faces with 6 Ba and 2 Ir, and corners with 6 Ba. Through its 6 O, Ir2 shares faces with 7 Ba and 1 Ir, and corners with 3 Ba and 3 Ce.", "The BaIrO₃ in the mixture lies 11 meV per atom below a measured form, which is in space group C2/m (COD 4124001).", "The relaxed crystal is itself among the listed phases, one built by analogy with a form of Ba₄NdIr₃O₁₂.", "The magnetic order is undecided, since the lowest states are too close to rank with confidence.", "Its Fermi level lies about 0.3 eV below a gap of about 0.5 eV, with 1 hole between them for every 20 atoms."]}, "run_times": {"relaxation_and_ground_state": ["The learned potential PET-MAD, first guess at the structure, which DFT may not use (20 atoms): 15 s on 4 vCPUs (AMD EPYC).", "Our DFT code, r²SCAN single point, 3 runs (20 atoms): from 11 s (64 k-points, light settings) to 46 s (32 k-points, spin-polarised) on 4 vCPUs (Intel Xeon), summing to 88 s.", "Our DFT code, r²SCAN single point, 13 runs: from 6 s (20 atoms, 72 k-points, spin-polarised, light settings) to 78 s (20 atoms, 288 k-points, spin-polarised) on 16 vCPUs, summing to 5.3 min.", "Our DFT code, r²SCAN relaxation, 2 runs (20 atoms, spin-polarised, 6 steps): 20 s (147 k-points) and 26 s (64 k-points) on 16 vCPUs.", "Our DFT code, r²SCAN single point with band energies, 3 runs (20 atoms, 288 k-points, spin-polarised): from 36 s (bands at 232 k-points) to 65 s (bands at 100 k-points) on 16 vCPUs, summing to 2.3 min.", "Our DFT code, r²SCAN single point with density of states (20 atoms, 64 k-points, 512-point k-mesh for the density of states, spin-polarised): 67 s on 16 vCPUs (Intel Xeon).", "Our DFT code, r²SCAN+SOC single point with density of states (20 atoms, 64 k-points, 512-point k-mesh for the density of states): 2.9 min on 16 vCPUs (Intel Xeon).", "Together these used 3.4 vCPU-hours."]}}